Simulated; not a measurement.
{"formula": "BaAg2S2", "space_group": "P-3m1", "property": "point defect", "of": {"defect": "interstitial Ba"}, "method": {"name": "r²SCAN supercell at one k-point, searched from several starting structures in PBEsol, corrected for its size, and set against HSE06's band edges", "program": "VASP 6.6.1, with our DFT code for the band edges and the permittivity, and pydefect 0.10.1 for the correction"}, "notes": ["Charges from +2 to 0 were calculated, in a supercell of 50 atoms whose images lie 10.5 Å apart. There, at one mean-value k-point, away from Γ, VASP relaxed six defect structures with PBEsol, and then, with r²SCAN, the best at each charge that the defect held. A relaxation stops, often at its first step in the second functional, once it is predicted to gain under 4 meV more in the first or 8 meV in the second, and that gain is counted. One that runs out of steps may have up to 50 meV left. The size correction (after Kumagai and Oba) uses a static permittivity of 13.4 to 15.9 by axis.", "Only its likeliest places were calculated, so a lower one may have been missed. Only the nearest neighbours are listed, so longer bonds may be left out.", "The remaining notes are on the crystal's structure and ground state.", "A real form can lie above another if it is made at high pressure or temperature. DFT can also misrank two forms, as r²SCAN puts rutile above anatase, and hcp Co above bcc.", "r²SCAN puts Cu's and Ag's filled d levels too high, so such a compound's gap is typically 0.6 to 1.1 eV too narrow, and can close."], "caution": "Some of these results are doubtful; see the notes after them.", "structure": {"cell": {"a": 4.385, "c": 7.241}, "sites": [["Ag", "2d", "1/3", "2/3", 0.3764], ["Ba", "1a", 0, 0, 0], ["S", "2d", "1/3", "2/3", 0.7441]], "relaxed_in": "r²SCAN", "starting_structure": "a measured one from the Crystallography Open Database"}, "values": {"stable_charges": null, "transition_levels": null, "formation_energy_with_fermi_level_at_valence_band_top_eV": null, "formation_energy_with_fermi_level_in_mid_gap_eV": null}, "ground_state": {"method": "r²SCAN", "program": "our DFT code", "energy_above_hull_meV_per_atom": 26, "magnetic_order": "none"}, "notes_on_the_results": {"notes": ["The band edges are HSE06's, by our DFT code, 2.0 eV apart. Aligned by the mean electrostatic potential, HSE06's valence-band top lies 0.47 eV below r²SCAN's, and its conduction-band bottom 0.19 eV above r²SCAN's, whose gap is 1.30 eV with the supercell's settings. Unless it is said below, a deep level stays put while those edges move, so its depth changes by that edge's shift.", "The defect's levels aren't settled, since at a charge of 0 the whole cell rearranged. Started from the same rearrangement, the perfect supercell gains nothing that matters in PBEsol, so the rearrangement is the defect's own, and reaches too far for this cell.", "The study goes on without counting those runs of the defect, so none of the numbers below is settled. That leaves no calculated state at a charge of 0, though one there may be stable. It may lie far lower, so any formation energy below may be far too high, and any charge beyond those that were calculated is a guess. As the Fermi level rises through the gap, the defect's charge goes from +2 to +1, then 0. (+2/+1) is shallow: no deeper state of its electron was found, and a hydrogen-like model with a calculated band mass of 0.22 free-electron masses binds it by roughly 0.052 eV. (+1/0) isn't settled: at a charge of 0, a state that holds its electron may be missing. It isn't known whether the defect can turn negative.", "At a charge of +2, it has 6 S at 3.10 to 3.16 Å, 6 Ag at 3.36 to 3.42 Å and 2 Ba at 3.73 Å, and 6 Ag atoms have moved 1.2 to 1.4 Å off their sites.", "Formation energy, not settled: 1.60 eV with the Fermi level in mid-gap (−0.36 eV at the valence-band top and 3.50 eV or less at the conduction-band bottom), under the conditions of growth that favour the defect most, with a chemical potential, counted from the element at 0 K, of −4.41 eV for Ba, in equilibrium with elemental Ag, solid BaS from the Materials Project and solid BaAg₈S₅ from the Materials Project. Under the conditions that favour it least, it costs 0.22 eV more. Where the energy is below zero, the defect would form until it had moved the Fermi level. These energies put the crystal 7 meV per atom above its competing phases of other formulas, which is within the functional's error, so it is taken as level with them, which narrows the chemical potentials' range or fixes them.", "At a charge of 0 at least one starting structure didn't settle, or rearranged the whole cell, and is left out.", "These further numbers aren't settled. A state at a charge of 0 isn't counted, since the whole cell rearranged. If it is counted, then by r²SCAN's own states, at +2 and 0, the uncounted state at a charge of 0 misses being stable by 0.29 eV.", "The remaining notes are on the crystal's structure and ground state.", "The crystal lies 26 meV per atom above another structure of this formula, one from our own calculations in space group R-3."], "on_the_method": {"known_error": "This sort of defect wasn't checked systematically, but donors' levels deeper than 0.1 eV were 0.4 eV from measured ones on average, and anion vacancies' 0.6 eV; formation energies were 0.5 eV off for Schottky and Frenkel pairs, nearly all in halides, and a like calculation of neutral oxygen vacancies was 0.8 eV off."}}, "run_times": {"this_property": ["Our DFT code, r²SCAN single point (5 atoms, 108 k-points): 7 s on 4 vCPUs (Intel Xeon).", "Our DFT code, HSE06 single point (5 atoms, 144 k-points): 25 s on 16 vCPUs (Intel Xeon).", "Our DFT code, r²SCAN single point with band energies (5 atoms, 196 k-points, bands at 4 k-points): 9 s on 4 vCPUs (Intel Xeon).", "Our DFT code, r²SCAN DFPT Γ-point phonons, permittivity and Born charges with their ground state (5 atoms, 240 k-points, further k-points of its own for the field's response): 23 s on 16 vCPUs (AMD EPYC).", "pydefect, finite-size charge corrections, 5 runs: 2 to 3 s each on 4 vCPUs, summing to 12 s.", "Its runs, timed or not, include those on the perfect crystal, and any on an element, but not those behind its hull of competing phases."]}}